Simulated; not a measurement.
{"guest": "F", "face": "NiSi(111)", "about": "F in place of Si, from the face inwards. That bears on whether it gathers at the face of a growing film of NiSi, or is buried in it. The face was cut from the crystal with a = 5.16, b = 3.36, c = 5.60 Å, with Ni and Si outermost.", "method": "Plane-wave PAW DFT in VASP 6.6.1, with its usual datasets at 450 eV. rev-vdW-DF2 made the structures, from the proposals of the learned potential PET-MAD. RPBE, BEEF-vdW and r²SCAN+rVV10 are single points on those, with all lengths scaled to each one's own lattice. The face is an ideal one, in a small cell with no other defect, and energies are electronic unless they say otherwise. The slab is Ni36Si40, 10.7 Å thick with its lowest 26 atoms held, in a cell of 0.77 nm² by 24.3 Å. Its k-mesh is 2×3 shifted for structures and 4×5 shifted for energies, which are extrapolated from a Gaussian smearing of 0.2 eV, and have a dipole correction. The slab's runs have no spin, and each state was tested for a magnet from one start in rev-vdW-DF2. As the clean slab relaxed, an atom moved by 0.33 Å from the ideal cut. Against rev-vdW-DF2's, lengths are +1.0% in RPBE, +0.5% in BEEF-vdW, -0.8% in r²SCAN+rVV10. The guest is counted from HF less ½ H2, in the gas, and the atom that it replaces from solid Si, which needn't be in equilibrium with this compound.", "search": "One Si atom was replaced in each of 4 of its planes. At each site, PET-MAD relaxed 32 starts up to 1.5 Å off the site, and DFT the lowest one or two that stayed within 2.4 Å of it and left the other atoms on theirs. Any structure in which whole planes of the film had slid was set aside, even if lower, since these values are for the unfaulted film. The guest may be lower between the atoms, on top of the face, or where a neighbour has filled the site, none of which is sought here, and nor is any barrier.", "known_errors": ["Our check against measurements, mostly quoted ones, had only lone atoms in pure metals, with no halogen and only two on a lattice site. It added the interstitials' zero-point energies. For the deepest H's energy against the enthalpy of solution in the bulk, in 14 cases (H), rev-vdW-DF2 was off by a mean 0.11 eV (24% of their mean size), and by 21% in the changes between them, which met our mark. The first figure is 42% in RPBE, 52% in BEEF-vdW and 23% in r²SCAN+rVV10. For the face's state against the deepest, beside the enthalpy of segregation, in 15 cases (C, S, Si and H), rev-vdW-DF2 was off by a mean 0.29 eV (23% of their mean size), and by 56% in the changes between them, which missed our mark. The first figure is 25% in RPBE, 25% in BEEF-vdW and 30% in r²SCAN+rVV10. Those on a lattice site were off by 0.70 eV (50%) and 0.75 eV (79%), against measurements that we had marked beforehand as weak.", "In random samples, the differences between a case's states and tops moved by a mean 0.01 eV (1% of their mean size) and at most 0.10 eV, in 174 cases, with two more k-points each way in rev-vdW-DF2. Lone atoms' formation energies then moved by a mean 0.01 eV (1% of their mean size) and at most 0.14 eV, in 171 cases. The Bader charges' grid wasn't tested.", "Our DFT code, a second code with its own datasets, differed on the energies between states and tops by a mean 0.02 eV (1% of their mean size) and at most 0.14 eV, in 122 cases, and in r²SCAN+rVV10 by a mean 0.02 eV (1% of their mean size) and at most 0.15 eV, in 122 cases. It didn't repeat the formation energies.", "On lattice sites, a larger slab moved those differences in rev-vdW-DF2 by a mean 0.11 eV (13% of their mean size) and at most 0.53 eV, in 18 cases, and the formation energies by a mean 0.09 eV (5% of their mean size) and at most 0.59 eV, in 20 cases.", "Between the atoms, a larger slab moved those differences in rev-vdW-DF2 by a mean 0.08 eV (4% of their mean size) and at most 0.37 eV, in 9 cases, and the formation energies by a mean 0.05 eV (4% of their mean size) and at most 0.20 eV, in 9 cases.", "With three times the starts, on the same potential, 1 of 119 states and 1 of 15 tops were new or over 0.05 eV lower."], "sites": [{"site_under_the_outermost_atoms_Å": 0.0, "the_guest_lies": "beside or over the vacancy, rather than in it", "formation_energy_eV": {"rev-vdW-DF2": 0.13, "RPBE": 0.16, "BEEF-vdW": -0.06, "r²SCAN+rVV10": -0.01, "range": "0.22 eV, of values near zero", "signs": "differ"}, "energy_over_that_at_4.9_Å_eV": {"rev-vdW-DF2": -2.58, "RPBE": -2.77, "BEEF-vdW": -2.66, "r²SCAN+rVV10": -2.66, "range": "0.19 eV, 7% of their mean size", "signs": "agree"}, "in_rev-vdW-DF2": {"move_off_the_site_Å": 2.28, "height_over_the_clean_face's_outermost_atoms_Å": 0.7, "nearest_neighbours_Å": {"Si": [1.69]}, "bader_charge_e": -0.86, "largest_move_of_a_film_atom_Å": 0.58, "it_and_its_neighbours_Å": "F 0.00 0.00 0.70; Si -1.22 0.22 -0.45"}}, {"site_under_the_outermost_atoms_Å": 0.3, "the_guest_lies": "beside or over the vacancy, rather than in it", "formation_energy_eV": {"rev-vdW-DF2": 0.95, "RPBE": 1.0, "BEEF-vdW": 0.71, "r²SCAN+rVV10": 0.85, "range": "0.29 eV, 33% of their mean size", "signs": "agree"}, "energy_over_that_at_4.9_Å_eV": {"rev-vdW-DF2": -1.76, "RPBE": -1.94, "BEEF-vdW": -1.89, "r²SCAN+rVV10": -1.81, "range": "0.18 eV, 10% of their mean size", "signs": "agree"}, "in_rev-vdW-DF2": {"move_off_the_site_Å": 1.17, "height_over_the_clean_face's_outermost_atoms_Å": 0.59, "nearest_neighbours_Å": {"Ni": [1.94, 1.96]}, "bader_charge_e": -0.67, "largest_move_of_a_film_atom_Å": 0.18, "it_and_its_neighbours_Å": "F 0.00 0.00 0.59; Ni 1.74 0.16 -0.25; Ni -0.44 1.58 -0.49"}}, {"site_under_the_outermost_atoms_Å": 2.5, "the_guest_lies": "in the site", "formation_energy_eV": {"rev-vdW-DF2": 2.78, "RPBE": 3.03, "BEEF-vdW": 2.71, "r²SCAN+rVV10": 2.73, "range": "0.32 eV, 11% of their mean size", "signs": "agree"}, "energy_over_that_at_4.9_Å_eV": {"rev-vdW-DF2": 0.08, "RPBE": 0.1, "BEEF-vdW": 0.1, "r²SCAN+rVV10": 0.07, "range": "0.03 eV, of values near zero", "signs": "agree"}, "in_rev-vdW-DF2": {"move_off_the_site_Å": 0.41, "height_over_the_clean_face's_outermost_atoms_Å": -2.75, "nearest_neighbours_Å": {"Ni": [2.09, 2.11, 2.37, 2.53, 2.54]}, "bader_charge_e": -0.73, "largest_move_of_a_film_atom_Å": 0.28, "it_and_its_neighbours_Å": "F 0.00 0.00 -2.75; Ni 1.65 -0.19 -4.00; Ni -0.78 1.26 -4.24; Ni -0.42 -0.02 -0.41; Ni 1.56 1.53 -1.47; Ni -2.53 -0.14 -2.64"}}, {"site_under_the_outermost_atoms_Å": 4.9, "the_guest_lies": "in the site", "formation_energy_eV": {"rev-vdW-DF2": 2.71, "RPBE": 2.93, "BEEF-vdW": 2.61, "r²SCAN+rVV10": 2.66, "range": "0.32 eV, 12% of their mean size", "signs": "agree"}, "in_rev-vdW-DF2": {"move_off_the_site_Å": 0.41, "height_over_the_clean_face's_outermost_atoms_Å": -5.1, "nearest_neighbours_Å": {"Ni": [2.11, 2.19, 2.19, 2.5]}, "bader_charge_e": -0.73, "largest_move_of_a_film_atom_Å": 0.12, "it_and_its_neighbours_Å": "F 0.00 0.00 -5.10; Ni 1.57 -0.25 -6.49; Ni -0.86 1.19 -6.73; Ni 1.39 1.39 -4.12; Ni -0.42 -0.04 -2.64"}}], "doubts": ["Some of these results are doubtful; see the notes after them."], "notes_on_the_results": {"doubts": ["The state at 0.0 Å isn't the lowest that was found. A structure with the guest over 2.4 Å from the site lies 0.55 eV lower, in rev-vdW-DF2 on the structures' mesh, and such structures weren't sought for themselves.", "The state at 0.3 Å isn't the lowest that was found. A structure with the guest over 2.4 Å from the site lies 0.98 eV lower, in rev-vdW-DF2 on the structures' mesh, and such structures weren't sought for themselves."]}, "run_times": ["rev-vdW-DF2 single points on a crystal at several volumes in VASP, 2 runs (2 to 8 atoms): 395 to 1,259 s each on 16 vCPUs (AMD EPYC).", "RPBE single points on a crystal at several volumes in VASP, 2 runs (2 to 8 atoms): 23 to 200 s each on 16 vCPUs (AMD EPYC).", "BEEF-vdW single points on a crystal at several volumes in VASP, 2 runs (2 to 8 atoms): 395 to 592 s each on 16 vCPUs (AMD EPYC).", "r²SCAN+rVV10 single points on a crystal at several volumes in VASP, 2 runs (2 to 8 atoms): 367 to 719 s each on 16 vCPUs (AMD EPYC).", "a search with the learned potential PET-MAD, 5 runs (76 atoms): 60 to 146 s each on 16 vCPUs (AMD EPYC, Intel Xeon).", "rev-vdW-DF2 relaxation of a slab in VASP, with the learned potential PET-MAD choosing the steps, 9 runs (76 atoms): 474 to 1,247 s each on 16 vCPUs (AMD EPYC, Intel Xeon).", "rev-vdW-DF2 single point on a slab in VASP, with Bader's charges by critic2, 6 runs (76 atoms): 896 to 1,117 s each on 16 vCPUs (AMD EPYC).", "RPBE, BEEF-vdW and r²SCAN+rVV10 single points on a slab in VASP, 5 runs (76 atoms): 3,671 to 4,397 s each on 16 vCPUs (AMD EPYC).", "rev-vdW-DF2 test for spin in VASP, 5 runs (76 atoms): 1,560 to 4,757 s each on 16 vCPUs (AMD EPYC, Intel Xeon).", "rev-vdW-DF2 relaxation of a molecule, and its single points in four functionals, in VASP, 2 runs (2 atoms): 132 to 278 s each on 16 vCPUs (AMD EPYC, Intel Xeon)."]}